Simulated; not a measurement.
{"formula": "PdSCl2", "space_group": "P-1", "property": "effective masses", "method": {"name": "r²SCAN+rVV10 without spin–orbit coupling or phonons, as the bare bands' conductivity masses, averaged over each edge's carriers at 300 K", "program": "The DFT code and BoltzTraP2 26.3.1"}, "notes": ["A carrier's mass is the harmonic mean over directions.", "The distance to the next band is the least at one k-point, among the states within 0.1 eV of the edge.", "Coordinates of k are in the reciprocal axes of the conventional cell.", "The remaining notes are on the crystal's structure and ground state.", "In our tests on compounds of Rh, Ir, Pd, Pt or Au with oxygen or a halogen, the gap in r²SCAN+rVV10 was typically 30 to 50% narrower than HSE06's, which may itself be too wide."], "caution": "Some of these results are doubtful; see the notes after them.", "structure": {"cell": {"a": 3.979, "b": 6.421, "c": 7.63, "alpha": 69.77, "beta": 79.67, "gamma": 78.66}, "sites": [["Pd", "2i", 0.2542, 0.2553, -0.0001], ["S", "2i", 0.1274, 0.4838, 0.1798], ["Cl", "2i", 0.1556, 0.693, 0.5803], ["Cl", "2i", 0.3871, 0.0348, 0.7935]], "relaxed_in": "r²SCAN+rVV10", "starting_structure": "a calculated one, made by putting other elements into a structure from the Materials Project or the Crystallography Open Database and relaxing it with the learned potential PET-OMat"}, "values": {"electron_mass_mₑ": 1.4, "electron_masses_by_direction_mₑ": {"at 8° from [1−10]": 0.62, "at 7° from c": 2.5, "at 28° from [110]": 16}, "electron_density_of_states_mass_mₑ": 6.1, "effective_density_of_conduction_states_at_300_K_per_cm3": 3.8e+20, "conduction_bottom_at": "near k = (−0.44, 0.1, 0.12)", "distance_to_the_next_conduction_band_eV": 0.01, "hole_mass_mₑ": 3.4, "hole_masses_by_direction_mₑ": {"at 15° from [11−1]": 1.5, "at 4° from [111]": 7.7, "at 21° from [1−10]": 16}, "hole_density_of_states_mass_mₑ": 10, "effective_density_of_valence_states_at_300_K_per_cm3": 8e+20, "valence_top_at": "near k = (0.36, 0.36, 0.23)", "distance_to_the_next_valence_band_eV": 0.06}, "ground_state": {"method": "r²SCAN+rVV10", "program": "dft", "energy_above_hull_meV_per_atom": 14, "magnetic_order": "none"}, "notes_on_the_results": {"notes": ["HSE06 puts the conduction bottom near k = (0.19, −0.28, 0.16), so the electrons' masses may differ from these.", "HSE06 puts the valence top at zone-boundary point k = (0.5, 0.5, 0.5), so the holes' masses may differ from these."], "on_the_method": {"known_error": "We have no test on bands as narrow as its holes', whose masses depend strongly on the functional, and whose real carriers often hop as small polarons."}}, "run_times": {"this_property": ["r²SCAN+rVV10 single point with band energies, 5 runs (8 atoms, 60 k-points): from 9 s (bands at 166 k-points) to 14 s (bands at 320 k-points) on 16 vCPUs (Intel Xeon), summing to 56 s.", "r²SCAN+rVV10 single point with band energies (8 atoms, 60 k-points, bands at 2 k-points): 7 s on 4 vCPUs (Intel Xeon).", "BoltzTraP2, band interpolation and Boltzmann transport (8 atoms, 5 bands, 676 irreducible k-points): 16 s on 4 vCPUs (AMD EPYC).", "Together these used 16 vCPU-minutes."]}}